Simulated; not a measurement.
{"formula": "Hf2Ni9Cu", "space_group": "P4/mmm", "property": "orbital make-up of the electronic states", "method": {"name": "r²SCAN, with Löwdin's projections of the states", "program": "our DFT code", "known_error": "In our tests on 61 crystals, our DFT code and VASP agreed within 0.05 eV on a centre and 1 point on a share nine times in ten, but another choice of orbitals often changes a share by 10 to 60% of itself, and typically moves a centre by 0.1 eV, or by 0.3 for an early metal's d and 0.7 for a metal's p."}, "notes": ["Our DFT code projects the states on free atoms' orbitals, made orthogonal by Löwdin's method, and our own script averages over energy, so counts and shares are approximate.", "A shell's centre is the mean energy of the middle 80% of its filled states, over all its element's atoms, and its marks are the means around their 10% and 90% points. Its count includes its share of the bonds, so a formally empty shell has one too.", "Energies are from the Fermi level, and states are counted down to −12 eV, or −17 for Hf 5d. A shell may have gaps between its marks, so its centre is a mean and needn't be a level. Weight in a distant band can pull a mark far out, and the centre too.", "Densities of states are of both spins, and are converged to about 5%, except beside narrow peaks and in dips. Those at the Fermi level are averaged over about 0.1 eV, so beside a steep edge they take in its tail.", "The rest of the states lies in shells that aren't named, such as most elements' outer s, or in no orbital, as between the atoms. Most metals' empty p shells aren't projected on, so their neighbours' counts and shares take in part of that weight.", "These states are calculated without spin–orbit coupling, which would split Hf 5d.", "The remaining notes are on the crystal's structure and ground state.", "r²SCAN can give a metal moments that are too large, or that the real one lacks, and can choose the wrong order."], "structure": {"cell": {"a": 3.659, "c": 10.744}, "sites": [["Hf", "2g", 0, 0, 0.3247], ["Ni", "1c", 0.5, 0.5, 0], ["Ni", "2e", 0, 0.5, 0.5], ["Ni", "2h", 0.5, 0.5, 0.329], ["Ni", "4i", 0, 0.5, 0.1538], ["Cu", "1a", 0, 0, 0]], "relaxed_in": "r²SCAN", "starting_structure": "a calculated one from the Alexandria database"}, "values": {"filled_shells": {"Hf 5d": {"electrons_per_atom": 3.3, "centre_eV": -3.2, "lower_mark_eV": -5.0, "upper_mark_eV": -1.1}, "Ni 3d": {"electrons_per_atom": 8.9, "centre_eV": -1.96, "lower_mark_eV": -3.7, "upper_mark_eV": -0.6}, "Cu 3d": {"electrons_per_atom": 9.7, "centre_eV": -2.72, "lower_mark_eV": -4.2, "upper_mark_eV": -0.9}}, "states_at_the_fermi_level_per_eV_per_atom": 0.54, "mean_states_per_eV_per_atom_in_ranges_from_the_fermi_level": {"−1.5 to 0 eV": 1.89, "−0.3 to 0 eV": 0.84, "0 to 0.3 eV": 0.5, "0 to 1.5 eV": 0.47}, "shares_at_the_fermi_level_percent": {"Ni 3d": 73, "Hf 5d": 7, "Cu 3d": 5, "the rest": 15}, "states_at_the_fermi_level_per_eV_per_atom_of_its_element": {"Hf 5d": 0.24, "Ni 3d": 0.53, "Cu 3d": 0.34}}, "ground_state": {"method": "r²SCAN", "program": "our DFT code", "energy_above_hull_meV_per_atom": 58, "magnetic_order": "ferromagnetic"}, "notes_on_the_results": {"notes": ["Within 1.5 eV of the Fermi level the density of states, per eV and atom and averaged over about 0.1 eV, is highest (2.81) at the lower end of that range. Within 1.5 eV of the Fermi level it is lowest (0.077) at +0.60 eV."]}, "run_times": {"this_property": ["Our DFT code, r²SCAN single point with density of states (12 atoms, 400 k-points, 1,944-point k-mesh for the density of states, spin-polarised): 99 s on 16 vCPUs (Intel Xeon)."]}}